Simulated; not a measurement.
{"formula": "YSc2Sb", "space_group": "Cmcm", "property": "magnetic ground state among collinear orders", "method": {"name": "r²SCAN+rVV10", "program": "dft", "known_error": "On metals with no moment on V to Ni or in an f shell in our tests, it told rightly whether a magnet has a net moment or is an antiferromagnet in 4 of 7, gave moments to 7 of 18 that have no magnetic order, and made weak magnets' moments several times too large. Its competing phases and elements may have used any of our builds. Put on one zero, their energies agreed within 0.13 meV per atom in nine of ten, but about one magnetic run in fifty ended in another state."}, "notes": ["The moments are spins alone, and a site's is that within a sphere whose radius is about 0.4 of its atom's shortest bond.", "A label such as Sc1 counts that element's sites, in the structure's order.", "The values with spin–orbit coupling rest on a further run, with no atom moved and the spins started along c. All the others leave it out.", "r²SCAN+rVV10 can give a metal moments that are too large, or that the real one lacks, and can choose the wrong order."], "caution": "Some of these results are doubtful; see the notes after them.", "structure": {"cell": {"a": 4.312, "b": 21.345, "c": 4.407}, "sites": [["Y", "4c", 0, 0.1934, 0.25], ["Sc", "4c", 0, 0.5577, 0.25], ["Sc", "4c", 0, 0.9445, 0.25], ["Sb", "4c", 0, 0.3406, 0.25]], "relaxed_in": "r²SCAN+rVV10", "starting_structure": "a calculated one from the Alexandria database"}, "values": {"magnetic_order": "antiferromagnetic", "kind_of_order_is_decided_in_this_method": true, "net_moment_μB_per_formula_unit": 0.0, "site_moments_μB": {"Y": [0.06, -0.06], "Sc1": [0.37, -0.37]}, "with_spin_orbit": {"sizes_of_spin_moments_μB": {"Sc": {"from": 0.01, "to": 0.37}}}, "without_it_on_the_same_k_points": {"sizes_of_spin_moments_μB": {"Sc": {"from": 0.01, "to": 0.37}}}, "list_of_orders": [{"order": "the ground state's order (spins opposed in all of the Sc1–Sc1 pairs at 4.34 Å and none at 4.38 Å)", "energy_meV_per_magnetic_atom": -11.2}, {"order": "parallel spins (0.2 μB on Y and 0.3 μB on Sc)", "energy_meV_per_magnetic_atom": 0}, {"order": "spins opposed in half of the Sc1–Sc2 pairs at 3.08 Å, none of the Sc1–Sc1 pairs at 4.34 Å, none of the Sc2–Sc2 pairs at 4.34 Å and all of the Sc1–Sc1 pairs at 4.38 Å", "energy_meV_per_magnetic_atom": 14.8}]}, "ground_state": {"method": "r²SCAN+rVV10", "program": "dft", "energy_above_hull_meV_per_atom": 16}, "notes_on_the_results": {"notes": ["By their coarse meshes of k-points, the list's energies can be several meV off.", "Spins are parallel out to 3.31 Å, and opposed in all of the Sc1–Sc1 pairs at 4.31 Å and in none at 4.41 Å. The spins form alternating (110) layers, 4.2 Å apart.", "This is the lowest state found from 32 collinear starts. The list's distances and energies, per magnetic atom, are from rougher runs with fewer k-points, on the structure relaxed from parallel spins. With the two compared states relaxed and with the full k-points, this state lies 13.2 meV per magnetic atom below parallel spins. The list leaves out further states, from +24 up. The atoms that count as magnetic here are half of the Sc."]}}